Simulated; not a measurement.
{"material": "amorphous Ge₂₃Sb₂₃Te₅₄", "family": "selector and phase-change alloys", "design": {"base": "Te", "second": "Ge", "second_percent": 23, "third": "Sb", "third_percent": 23, "fourth": null, "fourth_percent": 0}, "nominal_atomic_percent": {"Ge": 23.0, "Sb": 23.0, "Te": 54.0}, "method": "One cell of this glass, which learned potentials quenched from the melt and DFT then relaxed. One cell's values scatter about the glass's. The melts were cooled under a load, which was chosen to bring six trial glasses near their measured densities. So fast a quench leaves more disorder than a real glass has, and the composition may really crystallise or unmix. The cells were relaxed in r²SCAN+rVV10 at one k-point, without spin, first by VASP and then more tightly by our DFT code, which moved this cell's atoms by up to 1.21 Å. The density, the neighbours, the spectrum and HSE06's levels are our DFT code's, of the cells as it left them. The moduli, the formation energy and any dielectric constant are VASP's, of the cells as VASP had left them. A cell counts as relaxed if no force is over 0.15 eV/Å. A learned potential proposes how the ions follow a strain or a field, and directions in which it slides are pinned. That can leave one cell's modulus a fifth too high. The moduli are Voigt's averages, an upper bound. Neighbours are counted within 0.4 Å of the sum of their covalent radii but not across four-membered rings, and their means are over the atoms. The mean bond length averages each kind of bond's median. The formation energy is from the elements' crystals and molecules, whose runs had their own cutoff and k-meshes, with no correction. The electrons' responses are plain r²SCAN's. The spectrum is our DFT code's, of independent electrons on a 2×2×2 mesh, with the empty bands raised by HSE06's shift. Tauc's line is fitted where α is 100,000 to 400,000 per cm. The index is at 1550 nm, from that spectrum alone. The index leaves out the defects' absorption, below the Tauc gap or under 0.25 eV in r²SCAN. A nearly gapless cell's index can be a fifth from the others'. In plain r²SCAN this cell's gap is 0.58 eV at Γ, but 0.36 eV on the spectrum's mesh, so a gap at Γ overstates its band gap.", "check_against_measurements": {"summary": "Against measurements on chalcogenide films and glasses, this method's mean error, and its root-mean-square error in a change, were: density 3% low and 4% (32 cases, and 1 with no value); Young's modulus 14% low and 20% (32 cases); index 7% high and 11% (18 cases); dielectric constant κ 4% high and 24% (8 cases, and 2 with no value); Tauc gap 22% low and 29% (27 cases). Over amorphous materials of all sorts, they were 1% high and 2% for 50 bond lengths, and 1% high and 13% for 53 coordination numbers. Between like materials the Tauc gap did no better than predicting no change. There were too few cases to judge dielectric constant κ. No formation energy or thermal conductivity was compared. The check didn't have our DFT code's relaxation, spectra and levels, so the errors with those are untested.", "properties": {"density": {"bar": "met", "least_change_taken_as_resolved": "10%"}, "Young's modulus": {"bar": "missed, with an error in a change of 20%, against a bar of 13% and 44% for predicting no change", "least_change_taken_as_resolved": "22%"}, "refractive index": {"bar": "missed, with an error in a change of 11%, against a bar of 3.5% and 22% for predicting no change", "least_change_taken_as_resolved": "13%"}, "mean bond length": {"bar": "missed, with an error in a change of 2.7% among films, against a bar of 2% and 22% for predicting no change", "least_change_taken_as_resolved": "4%"}, "mean coordination number": {"bar": "missed, with an error in a change of 13% (15% among films), against a bar of 10% and 69% for predicting no change", "least_change_taken_as_resolved": "17%"}}, "failed": {"Tauc gap, between like materials": "an error in a change of 29%, against a bar of 9% and 24% for predicting no change"}}, "atoms_in_the_cell": {"Ge": 22, "Sb": 22, "Te": 52}, "density_g_per_cm3": 5.682, "youngs_modulus_gpa": null, "mean_coordination": 2.812, "mean_bond_length_angstrom": 2.792, "formation_energy_ev_per_atom": 0.035, "refractive_index": 4.894, "tauc_gap_ev": 0.513, "bulk_modulus_gpa": null, "shear_modulus_gpa": null, "hse06_gap_between_levels_at_gamma_ev": 0.789, "failures": ["It gave no response to a field. As VASP had left it, its gap in r²SCAN is under 0.25 eV, which is too narrow for a finite field."], "structure_from_the_learned_potential": {"cubic_cell_side_angstrom": 14.632, "positions_angstrom": {"Ge": [[9.386, 5.847, 10.412], [2.543, 9.97, 9.541], [2.471, 0.344, 4.393], [6.441, 11.136, 9.837], [11.706, 6.953, 13.533], [9.894, 11.692, 2.658], [11.324, 8.868, 9.738], [2.015, 12.025, 1.039], [5.031, 9.422, 2.277], [0.804, 9.376, 2.884], [1.249, 9.675, 12.985], [4.482, 4.286, 3.616], [4.172, 8.045, 0.48], [1.306, 2.63, 4.827], [13.412, 5.446, 10.682], [6.34, 2.486, 5.647], [12.454, 11.609, 5.909], [13.466, 7.392, 5.924], [11.539, 6.75, 2.717], [13.245, 11.955, 9.722], [8.371, 1.142, 5.914], [10.7, 0.922, 14.009]], "Sb": [[9.682, 13.049, 10.22], [9.32, 5.195, 6.173], [7.445, 0.381, 1.781], [4.612, 2.477, 7.659], [12.504, 3.207, 14.47], [13.66, 14.043, 1.633], [5.872, 10.269, 5.959], [7.755, 4.233, 3.867], [1.382, 11.745, 7.212], [2.986, 4.035, 10.456], [0.353, 4.622, 3.255], [5.315, 9.238, 13.039], [8.418, 7.995, 1.444], [4.754, 2.376, 13.331], [8.995, 13.144, 6.274], [6.421, 8.48, 9.45], [0.695, 3.196, 8.506], [0.524, 14.331, 8.284], [8.042, 8.657, 7.056], [7.502, 3.984, 9.73], [0.197, 2.271, 12.848], [6.973, 0.708, 12.614]], "Te": [[3.129, 10.955, 3.313], [12.209, 13.755, 8.148], [6.508, 12.83, 7.828], [10.37, 4.864, 12.629], [9.792, 8.625, 4.208], [4.887, 1.543, 3.629], [6.829, 10.726, 0.937], [1.617, 7.963, 0.541], [6.564, 5.38, 7.508], [14.235, 11.094, 0.79], [5.895, 7.894, 4.163], [0.365, 5.998, 8.546], [13.412, 5.837, 0.572], [2.636, 4.098, 1.631], [9.546, 5.253, 1.689], [10.691, 9.02, 0.109], [3.071, 8.072, 11.478], [13.359, 2.309, 10.4], [4.073, 12.028, 10.315], [5.499, 4.981, 11.527], [2.994, 4.279, 6.134], [3.132, 1.324, 11.215], [7.914, 2.562, 14.6], [1.806, 14.626, 1.2], [11.493, 11.284, 11.515], [5.237, 5.694, 0.596], [13.009, 14.241, 13.515], [9.967, 10.529, 7.738], [9.366, 13.388, 0.382], [13.179, 2.216, 2.376], [11.278, 13.478, 4.134], [3.25, 11.533, 13.441], [13.27, 8.044, 11.779], [1.272, 7.077, 4.681], [7.223, 6.931, 13.571], [4.065, 8.672, 7.665], [7.739, 11.909, 11.951], [12.19, 5.189, 4.828], [1.274, 4.961, 12.528], [13.847, 2.081, 6.311], [7.551, 12.307, 3.971], [9.432, 1.896, 3.617], [11.329, 6.016, 8.723], [5.088, 14.352, 14.56], [0.681, 12.928, 10.86], [12.486, 9.424, 4.082], [0.208, 12.37, 4.74], [10.0, 1.026, 11.414], [13.887, 9.969, 8.115], [8.984, 8.354, 11.127], [3.308, 0.038, 7.027], [9.856, 2.68, 7.446]]}}, "structure_relaxed_by_dft": {"cubic_cell_side_angstrom": 14.719, "positions_angstrom": {"Ge": [[9.684, 5.558, 10.448], [2.475, 9.227, 9.556], [2.635, 0.386, 4.418], [6.435, 11.25, 9.504], [11.931, 7.003, 13.679], [9.589, 11.727, 3.031], [11.235, 9.025, 9.821], [2.046, 12.059, 0.781], [4.846, 9.542, 2.222], [0.793, 9.056, 2.502], [1.192, 9.913, 12.845], [4.514, 4.452, 3.756], [4.197, 8.093, 0.382], [1.301, 2.607, 4.95], [13.562, 5.4, 10.921], [6.412, 2.843, 5.837], [12.57, 11.969, 5.933], [13.534, 7.801, 5.66], [11.626, 7.001, 2.561], [13.211, 12.011, 9.792], [8.429, 1.453, 6.062], [10.105, 1.286, 14.103]], "Sb": [[9.426, 13.173, 10.267], [9.583, 5.522, 6.255], [7.544, 0.28, 2.138], [4.627, 2.534, 7.81], [12.519, 2.562, 14.398], [13.572, 13.962, 1.457], [5.666, 10.179, 6.072], [7.924, 4.562, 4.012], [1.468, 11.759, 7.067], [3.236, 5.053, 10.502], [0.355, 4.553, 3.269], [5.667, 9.409, 13.296], [8.492, 8.016, 1.384], [4.48, 2.204, 13.199], [8.916, 13.539, 6.466], [6.429, 8.202, 9.21], [0.755, 3.076, 8.638], [0.688, 14.231, 8.34], [8.094, 8.816, 6.915], [7.883, 3.575, 9.714], [0.764, 1.96, 12.554], [6.642, 0.355, 13.192]], "Te": [[2.827, 10.929, 3.201], [12.417, 13.866, 8.067], [6.902, 13.893, 8.698], [10.575, 4.881, 12.794], [10.116, 9.356, 4.389], [5.087, 1.788, 3.77], [6.778, 10.76, 0.89], [1.658, 7.899, 0.11], [6.58, 5.473, 8.02], [14.391, 11.087, 0.147], [5.807, 8.107, 4.134], [0.555, 5.938, 8.848], [13.346, 5.713, 0.783], [2.658, 4.233, 1.728], [9.585, 5.314, 1.67], [10.716, 9.103, 0.015], [3.717, 7.683, 11.435], [13.527, 2.236, 10.497], [3.835, 11.527, 10.067], [5.827, 4.307, 11.853], [2.969, 4.26, 6.213], [3.021, 1.139, 11.033], [7.712, 2.483, 0.15], [1.626, 14.604, 1.189], [11.518, 11.224, 11.592], [5.347, 5.788, 0.689], [12.837, 14.518, 13.511], [9.756, 10.739, 8.11], [9.626, 13.7, 0.547], [13.151, 1.974, 2.347], [11.122, 13.612, 4.271], [3.392, 11.618, 13.26], [13.495, 8.024, 11.906], [1.261, 7.118, 4.487], [7.33, 6.932, 13.702], [3.956, 8.242, 7.458], [7.621, 11.774, 11.895], [12.16, 5.48, 4.772], [1.526, 4.706, 12.723], [13.863, 2.394, 6.473], [7.273, 12.546, 4.334], [9.525, 2.208, 3.774], [11.723, 5.916, 8.887], [5.133, 14.141, 0.673], [0.54, 13.035, 10.955], [12.902, 9.613, 3.632], [0.178, 12.98, 4.833], [9.729, 1.224, 11.463], [14.096, 10.123, 8.095], [8.92, 8.038, 10.978], [3.545, 0.038, 6.96], [10.05, 2.986, 7.539]]}}, "structure_as_vasp_had_left_it": {"cubic_cell_side_angstrom": 14.707, "positions_angstrom": {"Ge": [[9.648, 5.557, 10.374], [2.526, 9.532, 9.524], [2.676, 0.428, 4.402], [6.475, 11.183, 9.518], [11.839, 6.979, 13.613], [9.409, 11.686, 2.899], [11.445, 8.89, 9.809], [1.963, 12.018, 0.791], [4.965, 9.693, 2.184], [0.743, 9.253, 2.688], [1.376, 9.632, 12.836], [4.502, 4.509, 3.779], [4.254, 8.174, 0.427], [1.357, 2.612, 4.988], [13.63, 5.411, 10.921], [6.483, 2.747, 5.768], [12.553, 11.809, 5.944], [13.418, 7.657, 5.853], [11.575, 6.982, 2.58], [13.251, 12.006, 9.783], [8.539, 1.378, 5.963], [10.546, 1.077, 13.989]], "Sb": [[9.506, 13.096, 10.192], [9.629, 5.448, 6.31], [7.519, 0.434, 1.966], [4.702, 2.571, 7.78], [12.559, 3.209, 0.051], [13.48, 13.838, 1.246], [5.728, 10.22, 6.089], [7.983, 4.533, 4.023], [1.507, 11.848, 7.038], [3.11, 3.858, 10.664], [0.356, 4.491, 3.309], [5.359, 9.299, 12.984], [8.388, 8.054, 1.237], [4.701, 2.079, 13.543], [9.034, 13.441, 6.36], [6.411, 8.17, 9.266], [0.645, 3.146, 8.676], [0.666, 14.314, 8.352], [8.109, 8.748, 6.976], [7.726, 3.625, 9.752], [0.08, 2.16, 13.021], [6.919, 0.381, 12.973]], "Te": [[2.916, 11.03, 3.191], [12.414, 13.867, 8.107], [6.995, 13.728, 8.592], [10.574, 4.792, 12.705], [9.797, 9.115, 4.209], [5.042, 1.819, 3.725], [6.898, 10.885, 0.93], [1.687, 7.938, 0.386], [6.607, 5.481, 7.922], [14.279, 11.05, 0.365], [5.802, 8.171, 4.109], [0.49, 6.003, 8.767], [13.483, 5.89, 0.746], [2.673, 4.309, 1.738], [9.596, 5.349, 1.617], [10.727, 9.105, 0.027], [3.316, 7.844, 11.558], [13.317, 2.405, 10.535], [3.967, 11.772, 10.008], [5.711, 4.474, 11.774], [3.0, 4.317, 6.232], [3.046, 1.127, 11.313], [7.704, 2.552, 0.034], [1.527, 14.573, 1.087], [11.556, 11.181, 11.558], [5.415, 5.855, 0.675], [12.781, 14.379, 13.274], [9.938, 10.659, 7.905], [9.468, 13.568, 0.49], [13.47, 2.034, 2.455], [11.157, 13.469, 4.228], [3.337, 11.605, 13.295], [13.482, 8.054, 11.913], [1.145, 7.236, 4.645], [7.289, 6.936, 13.518], [3.991, 8.331, 7.554], [7.697, 11.71, 11.869], [12.15, 5.407, 4.759], [1.371, 4.775, 12.768], [13.855, 2.302, 6.425], [7.216, 12.57, 4.335], [9.584, 2.183, 3.657], [11.729, 5.889, 8.849], [5.063, 14.271, 0.45], [0.622, 13.014, 10.912], [12.562, 9.636, 3.997], [0.118, 12.747, 4.736], [9.655, 1.092, 11.383], [14.126, 10.147, 8.015], [9.043, 8.083, 10.946], [3.544, 0.085, 6.957], [10.069, 2.877, 7.542]]}}, "notes_on_the_results": {"why_null": "Values of youngs_modulus_gpa, bulk_modulus_gpa and shear_modulus_gpa that aren't known to be sound are left out."}, "run_times": ["melt and quench on a learned NEP in LAMMPS, and an anneal on PET-MAD-S 1.6, 6 runs (96 to 104 atoms): 1,016 to 1,507 s each on 4 vCPUs (AMD EPYC).", "r²SCAN+rVV10 relaxation in our DFT code, 6 runs (96 to 104 atoms): 72 to 306 s each on 8 vCPUs (AMD EPYC, Intel Xeon).", "r²SCAN optical spectrum and HSE06 levels in our DFT code, 6 runs (96 to 104 atoms): 137 to 305 s each on 16 vCPUs (AMD EPYC)."]}